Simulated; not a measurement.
{"formula": "CrFe2Ir", "space_group": "I4/mmm", "property": "magnetic moments under pressure", "method": {"name": "r²SCAN, from cells of slightly less and more volume with the shape and atoms relaxed, at 0 K", "program": "dft", "known_error": "In our tests of r²SCAN on three strongly magnetic metals, the net moment's fall with pressure was within 12% of the measured one in two of them, but three times too small in YFe₂, and in 29 crystals whose d ln m/d ln V was 1 or more, another meta-GGA found no magnetic order in half, and typically differed by a factor of two in the rest."}, "notes": ["The values leave out spin–orbit coupling.", "The remaining notes are on the crystal's structure and ground state.", "r²SCAN puts the magnetic metals Cr, Fe and Co too low in energy beside many of their compounds, so one that has been made can seem unstable, most of all where that element is among its competing phases.", "r²SCAN can give a metal moments that are too large, or that the real one lacks, and can choose the wrong order."], "structure": {"cell": {"a": 3.732, "c": 7.475}, "sites": [["Cr", "2a", 0, 0, 0], ["Fe", "4d", 0, 0.5, 0.25], ["Ir", "2b", 0, 0, 0.5]], "relaxed_in": "r²SCAN", "starting_structure": "a calculated one from the Alexandria database"}, "values": {"log_moment_slope_with_log_volume": 0.96, "hydrostatic_bulk_modulus_GPa": 174}, "ground_state": {"method": "r²SCAN", "program": "dft", "energy_above_hull_meV_per_atom": 71, "magnetic_order": "ferrimagnetic"}, "notes_on_the_results": {"notes": ["With 2% less and more volume (steps of 0.02 in ln V), and the shape and atoms relaxed, in the same magnetic order, the pressure changes by +3.64 and −3.31 GPa, which is a bulk modulus of 174 GPa. Each 1% of volume changes a by 0.39% and c by 0.21%.", "The integral of the spin density's size, which is 2.47 μB per atom, changes by −1.97% when squeezed and by +1.89% when stretched, so d ln m/d ln V is 0.96. The net moment changes by +0.005 and −0.001 μB per formula unit."]}, "run_times": {"this_property": ["r²SCAN relaxation in a fixed cell, 7 runs (4 atoms, 3,888 k-points, spin-polarised, 1 step): 11 to 18 s each on 16 vCPUs (Intel Xeon), summing to 1.8 min."]}}